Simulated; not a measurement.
{"formula": "HfTiRu", "space_group": "Imma", "property": "relaxed structure and formation energy", "method": {"name": "r²SCAN", "program": "dft", "known_error": "On alloys and other crystals with few anions or none in our tests, it missed measured formation enthalpies by 0.05 eV per atom and volumes by 1.5% on average. Its competing phases and elements may have used any of our builds. Put on one zero, their energies agreed within 0.13 meV per atom in nine of ten, but about one magnetic run in fifty ended in another state."}, "notes": ["A learned potential took the relaxation's first steps, and DFT finished it. No distortion of lower symmetry was looked for, except any that an order of spins or orbitals brings, so the crystal may be unstable against one.", "The values with spin–orbit coupling rest on a further run, with no atom moved. All the others leave it out.", "The hull is built from a list of measured and predicted phases of these elements, in the same method. Most of those were relaxed by a learned potential and then loosely by DFT, which in a few left the potential's cell as it was.", "In our tests the cohesive energies of 22 transition metals missed by 0.4 eV per atom on average, and a compound carries its elements' errors in proportion.", "The states at the Fermi level are averaged over about 0.1 eV.", "The formation energy is relative to hcp Hf, ω-Ti (lower in r²SCAN than its usual form) and hcp Ru.", "Our list of phases has no other structure of this formula, so none was compared."], "structure": {"cell": {"a": 5.421, "b": 5.427, "c": 6.972}, "sites": [["Hf", "4e", 0, 0.25, 0.6344], ["Ti", "4c", 0.25, 0.25, 0.25], ["Ru", "4a", 0, 0, 0]], "relaxed_in": "r²SCAN", "before_relaxation": {"source": "a calculated one from the Alexandria database", "space_group": "Imma", "cell": {"a": 5.416, "b": 5.461, "c": 7.01}, "sites": [["Hf", "4e", 0, 0.25, 0.634], ["Ti", "4c", 0.25, 0.25, 0.25], ["Ru", "4a", 0, 0, 0]]}}, "values": {"formation_energy_eV_per_atom": -0.512, "energy_above_hull_meV_per_atom": 69, "cohesive_energy_eV_per_atom": 6.29, "band_gap_eV": 0.0, "states_at_fermi_level_per_eV_per_atom": 0.86, "unenhanced_sommerfeld_coefficient_mJ_per_K2_per_mol_of_atoms": 2.02, "density_g_per_cm3": 10.6, "volume_Å3_per_atom": 17.09, "magnetic_order": "none", "formation_energy_with_spin_orbit_eV_per_atom": -0.516, "band_gap_with_spin_orbit_eV": 0.0, "states_at_fermi_level_with_spin_orbit_per_eV_per_atom": 0.85, "dimensions_of_bonding": 3, "is_polar": false, "nearest_neighbours_Å": {"Ti–Ru": 2.59, "Hf–Ru": 2.89}, "neighbours": {"Hf": "6 Ru (2 at 2.89 and 4 at 3.17 Å), 6 Ti (2 at 3.00 and 4 at 3.14 Å) and 4 Hf (2 at 3.15 and 2 at 3.30 Å)", "Ti": "4 Ru at 2.59 Å, 2 Ti at 2.71 Å and 6 Hf (2 at 3.00 and 4 at 3.14 Å) [icosahedron]", "Ru": "4 Ti at 2.59 Å, 2 Ru at 2.71 Å and 6 Hf (2 at 2.89 and 4 at 3.17 Å) [icosahedron]"}, "lowest_mixture_of_other_formulas": [{"formula": "HfRu", "space_group": "Pm-3m", "share_of_atoms": 0.476, "formation_energy_eV_per_atom": -0.864, "structure_is_from": "the Materials Project"}, {"formula": "HfTi2", "space_group": "P6/mmm", "share_of_atoms": 0.286, "formation_energy_eV_per_atom": -0.017, "structure_is_from": "OQMD"}, {"formula": "Ti3Ru2", "space_group": "I4/mmm", "share_of_atoms": 0.238, "formation_energy_eV_per_atom": -0.688, "structure_is_from": "our own calculations"}], "energy_above_that_mixture_meV_per_atom": 69}, "notes_on_the_results": {"notes": ["No lower state came from starting with parallel or opposed spins."]}, "run_times": {"relaxation_and_ground_state": ["The learned potential PET-MAD, first guess at the structure, which DFT may not use (6 atoms): 5 s on 4 vCPUs (AMD EPYC).", "r²SCAN single point, 15 runs: from 12 s (6 atoms, 384 k-points, light settings) to 1.9 min (12 atoms, 150 k-points, spin-polarised, light settings) on 4 vCPUs (Intel Xeon), summing to 8.6 min.", "r²SCAN single point, 3 runs (spin-polarised, light settings): from 16 s (6 atoms, 300 k-points) to 3.2 min (12 atoms, 192 k-points) on 16 vCPUs (Intel Xeon), summing to 4.1 min.", "r²SCAN relaxation (6 atoms, 7×7×7 k-mesh, 7 steps): 25 s on 4 vCPUs (Intel Xeon).", "r²SCAN single point with band energies (6 atoms, 432 k-points, bands at 326 k-points): 13 s on 16 vCPUs (Intel Xeon).", "r²SCAN single point with density of states (6 atoms, 6×6×6 k-mesh, 12×12×12 k-mesh for the density of states): 27 s on 4 vCPUs (Intel Xeon).", "r²SCAN+SOC single point with density of states (6 atoms, 6×6×6 k-mesh, 12×12×12 k-mesh for the density of states): 35 s on 16 vCPUs (Intel Xeon).", "Together these used 1.9 vCPU-hours."]}}